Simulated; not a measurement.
{"formula": "WO2Cl2", "space_group": "Pmc2_1", "property": "doping limits", "method": {"name": "r²SCAN+rVV10 supercells of the charged native defects, at one k-point, corrected for their size, and set against HSE06's band edges", "program": "VASP 6.6.1, with our DFT code for the band edges and the permittivity, and pydefect 0.10.1 for the correction", "known_error": "Where two crystals' limits differed by 0.75 eV or more, the one with the lower value had reached the higher measured carrier density in 26 of 26 p-type pairs, mostly against three oxides, and 36 of 47 n-type ones, and in wide gaps the limits can be too hopeful by 0.7 eV or more."}, "notes": ["The limits are from vacancies of W, O and Cl; interstitial W, O and Cl; the antisites O on W, Cl on O, Cl on W, W on O, W on Cl and O on Cl. Net charges are in brackets, with any spin. With its electrons paired, each is taken at its usual charges, or, if it has none, at growing charges of both signs, up to one that is too great for it, and beyond 4 only as far as its ions' full charges lead. Unpaired electrons are tried where one of those states has a level for them. A listed state needn't be the defect's stable one anywhere in the gap, and at a high charge may include carriers that the host traps beside it. The supercell has 50 atoms, and its images lie 10.9 Å apart. There, at one mean-value k-point, away from Γ, VASP relaxed 100 defect structures with PBEsol, and then, with r²SCAN+rVV10, each defect's best at each charge that it held. A relaxation stops, often at its first step in the second functional, once it is predicted to gain under 4 meV more in the first or 8 meV in the second, and that gain is counted. One that runs out of steps may have up to 50 meV left. The size correction (after Kumagai and Oba) uses a static permittivity of 3.9 to 8.9 by axis.", "A limit is the Fermi level at which the first of these native defects costs nothing, and says nothing of whether a dopant dissolves or is shallow. The growth may be as rich in Cl as the element is at 0 K, and isn't limited by the hot gas.", "The remaining notes are on the crystal's structure and ground state.", "The gap in r²SCAN+rVV10 is typically 20 to 30% too narrow, by our tests."], "caution": "The crystal's structure or ground state is in some doubt; see the notes after the results.", "values": {"host_band_gap_eV": 3.2, "p_type_limit_above_valence_band_eV": 0.99, "n_type_limit_below_conduction_band_eV": -0.62, "growth_for_these_limits": "the best for each doping"}, "structure": {"cell": {"a": 7.978, "b": 3.865, "c": 7.623}, "sites": [["W", "2a", 0, 0.0554, 0], ["O", "2a", 0, 0.0071, 0.2308], ["O", "2a", 0, 0.4925, 0.483], ["Cl", "4c", 0.2838, 0.0165, 0.4664]], "relaxed_in": "r²SCAN+rVV10", "starting_structure": "a calculated one from the Materials Project"}, "ground_state": {"method": "r²SCAN+rVV10", "program": "our DFT code", "energy_above_hull_meV_per_atom": 17, "magnetic_order": "none"}, "notes_on_the_results": {"notes": ["Aligned by the mean electrostatic potential, HSE06's valence-band top lies 0.54 eV below r²SCAN+rVV10's, and its conduction-band bottom 0.24 eV above r²SCAN+rVV10's, whose gap is 2.41 eV with the supercell's settings. These values leave out spin–orbit coupling, which narrows the ground state's gap by 0.07 eV. HSE06 can make a gap this wide too narrow, and both limits too hopeful. In our tests the limits were up to 0.7 eV too hopeful in main-group oxides and nitrides, and the gaps fell shortest in salts, while those of titanates and a tantalate were about right. The chemical potentials are bounded by the crystal's competing phases, calculated in our DFT code with r²SCAN+rVV10 at 0 K, and by O₂ at 1000 K and 1 bar, with free energies from CODATA and the NIST-JANAF tables. Any lower form of its own formula is ignored.", "p-type limit: 0.99 eV, counted from the valence-band top into the gap. With the Fermi level there, the O vacancy (2+) costs nothing. This is in the growth that favours p-type doping most, with chemical potentials, counted from the elements at 0 K, of −6.05 eV for W, −1.10 eV for O and −0.37 eV for Cl, in equilibrium with O₂ gas at 1000 K and 1 bar and solid WOCl₄ from the Materials Project.", "In that growth, with the Fermi level at the valence-band top, the formation energies, in the order in which the donors would pin it, are −1.97 eV for the O vacancy (2+), −0.80 eV for Cl on O (+), −0.70 eV for interstitial Cl (+), −0.63 eV for the Cl vacancy (+), −0.96 eV for interstitial Cl (2+, spin 1/2), −2.06 eV for interstitial W (5+, spin 1/2), −2.44 eV for interstitial W (6+), −0.31 eV for interstitial W (7+, spin 1/2), 0.06 eV for W on O (6+), 0.31 eV for W on O (5+, spin 1/2), 1.54 eV for W on Cl (7+), 0.35 eV for the O vacancy (+, spin 1/2), 1.58 eV for W on O (4+), 2.26 eV for W on Cl (4+, spin 1/2), 2.89 eV for W on O (3+, spin 1/2), 3.22 eV for Cl on W (3+), 2.83 eV for Cl on W (2+, spin 1/2), 5.05 eV for W on Cl (2+, spin 1/2), 5.18 eV for O on W (2+), 5.24 eV for W on O (2+), 3.84 eV for Cl on W (+) and 7.70 eV for W on Cl (+). Where a defect costs more at a greater charge, by these energies it never takes that charge with the Fermi level in the gap. For O on W (4+), O on W (3+), O on W (+), a lower form of W on O (6+), W on O (8+), W on O (7+), W on Cl (3+), W on Cl (5+), a lower form of W on Cl (7+) and W on Cl (6+) there is only a rough estimate from PBEsol, by which each would pin the Fermi level later. Around the O vacancy (2+), one Cl atom nearby moves 1.6 Å towards the site, and then has 2 W at 2.38 to 2.86 Å and 1 O at 2.85 Å, while one other Cl atom moves 1.5 Å towards the site.", "n-type limit: −0.62 eV, counted from the conduction-band bottom into the gap, and so inside the band. Only with the Fermi level there would O on Cl (2−, spin 1/2) cost nothing. In a gap this wide, the error in that edge leaves it open whether n-type doping is hindered. This is in the growth that favours n-type doping most, with chemical potentials, counted from the elements at 0 K, of −1.72 eV for W, −2.54 eV for O and −1.09 eV for Cl, in equilibrium with solid WOCl₄ from the Materials Project and solid W₁₇O₄₇ from the Materials Project.", "In that growth, with the Fermi level at the conduction-band bottom, the formation energies, in the order in which the acceptors would pin it, are 1.25 eV for O on Cl (2−, spin 1/2), 0.72 eV for O on Cl (−), 1.64 eV for the Cl vacancy (−, spin 1), 10.17 eV for the W vacancy (6−), 1.76 eV for interstitial Cl (−), 7.39 eV for Cl on W (4−, spin 1/2), 7.71 eV for the W vacancy (4−), 16.43 eV for O on W (8−, spin 1), 7.13 eV for the W vacancy (3−, spin 1/2), 14.47 eV for O on W (6−, spin 1), 4.99 eV for interstitial O (2−, spin 1), 10.88 eV for O on W (4−), 8.54 eV for Cl on W (3−, spin 1), 10.09 eV for O on W (3−, spin 1/2), 8.73 eV for Cl on W (2−, spin 1/2) and 9.68 eV for Cl on W (−). Where a defect costs more at a greater charge, by these energies it never takes that charge with the Fermi level in the gap. For a lower form of the W vacancy (6−), the W vacancy (5−), O on W (2−), a lower form of O on W (6−, spin 1), a lower form of Cl on W (3−, spin 1) and Cl on W (5−) there is only a rough estimate from PBEsol, by which each would pin the Fermi level later. O on Cl (2−, spin 1/2) has 1 W at 1.72 Å, where Cl had 1 W at 2.30 Å, and lies 0.4 Å off the site.", "W on Cl (8+) is left out, since it doesn't hold that charge here, and takes electrons from the valence band or from distant atoms. The W vacancy (7−), interstitial O (−), interstitial O (3−), O on W (7−), Cl on W (7−), Cl on W (6−), W on O (2−), W on O (−) and W on Cl (−) are left out, since each doesn't hold that charge here, and gives electrons to the conduction band or to distant atoms. Whether a defect holds a charge was tested only in PBEsol or r²SCAN, so a state that is left out might be held with the Fermi level between r²SCAN's band edge and HSE06's. The n-type limit lies beyond r²SCAN's own band edge, so such a state could pin the Fermi level sooner. A hole or an electron in a wide orbital that is made of a band's own states is taken to move with that band's edge from r²SCAN to HSE06. The formation energies above include that change, which is 0.24 eV for the Cl vacancy (−, spin 1), 0.24 eV for interstitial O (2−, spin 1) and 0.24 eV for O on Cl (2−, spin 1/2).", "The remaining notes are on the crystal's structure and ground state.", "The crystal lies 17 meV per atom above another structure of this formula, one from our own calculations in space group Cc."]}, "run_times": {"this_property": ["Our DFT code, r²SCAN single point, 2 runs (10 atoms): 11 s (40 k-points) and 18 s (160 k-points) on 4 vCPUs (AMD EPYC).", "Our DFT code, r²SCAN single point with band energies, 2 runs (10 atoms, 40 k-points): 12 s (bands at 20 k-points) and 24 s (bands at 69 k-points) on 4 vCPUs (AMD EPYC).", "Our DFT code, HSE06 single point with band energies (10 atoms, 54 k-points, bands at 4 k-points): 63 s on 16 vCPUs (AMD EPYC).", "Our DFT code, r²SCAN single point with band energies (10 atoms, 108 k-points, bands at 4 k-points): 10 s on 4 vCPUs (AMD EPYC).", "Our DFT code, r²SCAN DFPT Γ-point phonons, permittivity and Born charges with their ground state (10 atoms, 72 k-points, further k-points of its own for the field's response): 33 s on 16 vCPUs (AMD EPYC).", "pydefect, finite-size charge corrections, 145 runs: 1 to 3 s each on 4 vCPUs, summing to 5.7 min.", "Its runs, timed or not, include those on the perfect crystal, and any on an element, but not those behind its hull of competing phases."]}}